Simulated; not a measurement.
{"formula": "BaCe(CO3)2F", "space_group": "R-3m", "property": "a calculation that gave no result", "of": {"calculation": "the phonons' Boltzmann equation", "settings": {"functional": "r2SCAN+U", "temperature": 300, "grain": 100}}, "method": {"name": "the phonons' Boltzmann equation, for the crystal as relaxed in r²SCAN+U (U = 1 eV on Ce)", "program": "dft"}, "notes": ["The remaining notes are on the crystal's structure and ground state.", "In our tests on UO₂, CeO₂ and CeF₃, the gap in r²SCAN+U was about 1 to 3 eV too narrow (against the measured gaps in Chen and Kaltsoyannis, J. Phys. Chem. C 126, 11426, 2022; Lukens et al., Chemical Science, 2023; and Itoh et al., Journal of Luminescence, 2009).", "r²SCAN+U can choose the wrong magnetic order, or give one to a crystal that really has none."], "caution": "The crystal's structure or ground state is in some doubt; see the notes after the results.", "structure": {"cell": {"a": 5.078, "c": 38.152}, "sites": [["Ba", "3a", 0, 0, 0], ["Ba", "3b", 0, 0, 0.5], ["Ce", "6c", 0, 0, 0.2449], ["C", "6c", 0, 0, 0.1075], ["C", "6c", 0, 0, 0.3734], ["O", "18h", 0.1459, 0.8541, 0.3727], ["O", "18h", 0.1457, 0.8543, 0.1066], ["F", "6c", 0, 0, 0.1837]], "relaxed_in": "r²SCAN+U (U = 1 eV on Ce)", "starting_structure": "a measured one from the Crystallography Open Database"}, "ground_state": {"method": "r²SCAN+U", "program": "dft", "energy_above_hull_meV_per_atom": 2, "magnetic_order": "ferromagnetic", "kind_of_order_is_decided_in_this_method": false}, "notes_on_the_results": {"notes": ["The conductivity isn't settled, since in 1 of the first 2 pairs of displaced supercells the electrons settled with other magnetic moments than the crystal's at rest.", "The remaining notes are on the crystal's structure and ground state.", "The magnetic order is undecided, since the lowest states are too close to rank with confidence."]}, "run_times": {"this_calculation": ["Drawing of randomly displaced supercells: 2 s on 4 vCPUs (AMD EPYC).", "r²SCAN+U single point, with its SCF unconverged, 2 runs (110 atoms, 2×2×2 k-mesh, spin-polarised): 22 to 23 min each on 16 vCPUs (AMD EPYC).", "r²SCAN+U single point, 2 runs (110 atoms, 2×2×2 k-mesh, spin-polarised): 48 to 61 min each on 32 vCPUs (Intel Xeon).", "r²SCAN+U single point, 2 runs (66 atoms, 2×2×2 k-mesh, spin-polarised): 13 to 29 min each on 16 vCPUs (AMD EPYC).", "Together these used 81 vCPU-hours."]}}